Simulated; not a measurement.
{"formula": "Dy3SnC", "space_group": "Pm-3m", "property": "surface energy and work function", "of": {"face": "(1 1 1)", "terminations": ["C, with Dy3Sn at 1.41 Å beneath it as cut", "Dy3Sn, with C at 1.41 Å beneath it as cut"]}, "method": {"name": "r²SCAN on a slab", "program": "our DFT code", "known_error": "In our r²SCAN tests, work functions were 0.2 eV too low on average and up to 0.7 (37 faces of 16 crystals), and five elements' mean surface energies within 21% of measurement; compounds' are untested."}, "notes": ["The surface stress is rough: in our test on one face of a metal, it went from 0.8 to 1.9 N/m with the mesh and the thickness.", "The cut breaks 14.6 Dy–Dy (3.44 Å), 14.6 Dy–Sn (3.44 Å) and 7.3 Dy–C (2.44 Å) bonds per nm², for the two new faces together.", "The slab's two sides differ, so its energy and stress are their means, and any pair of numbers is in the order of the terminations.", "The slab is bare and stoichiometric. A learned potential (PET-OMat) chose its cut and starting positions, from which r²SCAN relaxed it, with its middle held. A reconstruction may have been missed, and no other thickness was tried.", "The values leave out spin–orbit coupling.", "The remaining notes are on the crystal's structure and ground state.", "Dy is calculated as trivalent, with its 4f electrons held in the core, so their moment and levels are left out. Its PAW file is pslibrary's, regenerated with an added f projector that was set by agreement with VASP.", "The ground state's values with spin–orbit coupling are our DFT code's without it, plus the changes that VASP finds in r²SCAN, since our DFT code can't add it with our PAW files that hold 4f electrons in the core."], "structure": {"cell": {"a": 4.87}, "sites": [["Dy", "3c", 0, 0.5, 0.5], ["Sn", "1a", 0, 0, 0], ["C", "1b", 0.5, 0.5, 0.5]], "relaxed_in": "r²SCAN", "starting_structure": "a calculated one from the Materials Project", "slab": {"atoms": 30, "thickness_A": 16.9, "surface_cell": {"a": 6.89, "b": 6.89, "gamma": 60.0}}}, "values": {"mean_surface_energy_J_per_m2": 1.64, "work_function_eV": [4.15, 3.58], "mean_tensile_surface_stress_averaged_over_directions_N_per_m": 0.7, "outer_atoms_move_out_from_slab_middle_A": [{"C": -0.46}, {"Dy": 0.06, "Sn": -0.08}]}, "ground_state": {"method": "r²SCAN", "program": "our DFT code", "energy_above_hull_meV_per_atom": 0, "magnetic_order_without_4f_moments": "none"}, "notes_on_the_results": {"notes": ["Another cut of this face gives 1.59 J/m²."]}, "run_times": {"this_property": ["The learned potential PET-OMat, first guess at the structure, which DFT may not use (5 atoms): 10 s on 4 vCPUs (AMD EPYC).", "The learned potential PET-OMat, screening and relaxations of candidate slabs, 3 runs (at most 112 atoms): from 31 s (1 face) to 93 s (7 faces) on 16 vCPUs, summing to 2.6 min.", "Our DFT code, r²SCAN relaxation in a fixed cell, 4 runs (cell with vacuum): from 32 s (15 atoms, 64 k-points, 5 steps) to 5.0 min (60 atoms, 24 k-points, 8 steps) on 16 vCPUs (Intel Xeon), summing to 8.7 min.", "Our DFT code, r²SCAN single point, 4 runs: from 26 s (5 atoms, 2,016 k-points) to 3.1 min (15 atoms, 144 k-points, cell with vacuum) on 4 vCPUs (Intel Xeon), summing to 5.0 min.", "Our DFT code, r²SCAN single point, 4 runs: from 36 s (10 atoms, 960 k-points) to 78 s (25 atoms, 96 k-points, cell with vacuum) on 16 vCPUs, summing to 4.2 min.", "Together these used 4.5 vCPU-hours.", "These runs were for 4 cuts of its faces together."]}}